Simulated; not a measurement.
{"formula": "Mn(BH4)2", "space_group": "I4_1/acd", "property": "magnetic ordering temperature, exchange couplings and magnons", "method": {"name": "r²SCAN linear response, with a classical Monte Carlo", "program": "The DFT code and UppASD 6.0.2", "known_error": "On insulators it came within a fifth of the measured ordering temperature for 10 of 16 in our first test, but within a quarter for only 3 of 11 in a second, where it gave 0.5 to 5 times the measured one."}, "notes": ["The spins are turned slightly, with all the electrons free to relax, and the energy is mapped on E = −Σ J e·e over pairs of unit vectors, so a positive J favours parallel spins.", "The magnons are from linear spin-wave theory without anisotropy.", "The response is on a k-mesh of 75 points, with 452 empty bands and a smearing of 0.05 eV.", "The Curie–Weiss temperature is much rougher than an ordering temperature, and can have the wrong sign where couplings compete.", "A coupling's neighbours are the number of such pairs that an atom of its first site has, on average.", "With the same couplings, quantum spins S would have mean-field and Curie–Weiss temperatures (S + 1)/S times as large as these classical ones.", "For Cr, Mn, Fe and Ni, r²SCAN's couplings are about 1.1 to 1.7 times too strong (judging by Alaei et al., arXiv:2504.15764). Classical spins order too low, which partly hides that in the temperature.", "The remaining notes are on the crystal's structure and ground state.", "The measured crystal that matches it was made under high pressure, and may be only metastable at normal pressure.", "r²SCAN can choose the wrong magnetic order, or give one to a crystal that really has none."], "caution": "The crystal's structure or ground state is in some doubt; see the notes after the results.", "values": {"neel_temperature_K": 99, "mean_field_temperature_K": 147, "curie_weiss_temperature_K": -158, "model_keeps_the_order": true, "magnon_bandwidth_meV": 16, "fastest_magnon_speed_km_per_s": 7.4, "mean_spins_with_what_they_induce_μB": {"Mn": 4.95}, "chief_couplings": [{"pair": "Mn–Mn", "distance_Å": 4.88, "neighbours": 4, "spins": "opposed", "J_meV": -9.2}, {"pair": "Mn–Mn", "distance_Å": 4.88, "neighbours": 4, "spins": "opposed", "J_meV": -0.6}, {"pair": "Mn–Mn", "distance_Å": 5.33, "neighbours": 4, "spins": "parallel", "J_meV": -0.22}, {"pair": "Mn–Mn", "distance_Å": 7.53, "neighbours": 4, "spins": "parallel", "J_meV": -0.08}]}, "structure": {"origin_choice": 2, "cell": {"a": 7.534, "c": 12.436}, "sites": [["Mn", "8b", 0, 0.25, 0.125], ["B", "16e", 0.0352, 0, 0.25], ["H", "32g", 0.0611, 0.0038, 0.8294], ["H", "32g", 0.1197, 0.1184, 0.9954]], "relaxed_in": "r²SCAN", "starting_structure": "a measured one from the Crystallography Open Database"}, "ground_state": {"method": "r²SCAN", "program": "dft", "energy_above_hull_meV_per_atom": 2, "magnetic_order": "antiferromagnetic"}, "notes_on_the_results": {"notes": ["In this calculation it is an insulator.", "All of one atom's couplings add up to: Mn +38.0 meV. In such a sum each counts as positive where it favours this order. The model fades them out between 7 and 14 Å, and each sum is of the faded ones, though the chief couplings are given whole. In the model, parallel spins lie 39 meV per spin above this order, with the structure held.", "In the model this order is stable against every small turn, so no spiral, canting or other order lies lower.", "The remaining notes are on the crystal's structure and ground state.", "Its volume ends 6% smaller than in the measured structure from which it began, which is beyond the usual error.", "Without a U, the gap in r²SCAN of a compound with moments on an open d shell can be several times too narrow."]}, "run_times": {"this_property": ["r²SCAN single point (44 atoms, 75 k-points, spin-polarised, light settings): 10 s on 16 vCPUs (AMD EPYC).", "r²SCAN single point with exchange couplings (44 atoms, 75 k-points, spin-polarised): 4.8 min on 16 vCPUs (AMD EPYC).", "UppASD, classical Heisenberg Monte Carlo temperature scan with the model's ground state and spin waves (4 spins and 288 couplings per cell, supercells of some thousands of spins): 19 s on 16 vCPUs (AMD EPYC).", "Together these used 85 vCPU-minutes."]}}